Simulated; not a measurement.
{"formula": "Hg3AsS4Cl", "space_group": "P6_3mc", "property": "the band gap in LAK, TASK, mTASK or HLE17, semilocal stand-ins for a hybrid", "method": {"name": "a meta-GGA made for gaps, starting from the crystal as relaxed in r²SCAN", "program": "VASP 6.6.1", "settings": {"functional": "HLE17"}, "run_in": "HLE17", "in_general": "Each meta-GGA is self-consistent on the ground state's structure and magnetic order, without spin–orbit coupling. Against measured gaps, our mean signed errors for s–p semiconductors and for insulators over 4.5 eV were: TASK +0.1 and −0.5 eV, mTASK +0.4 and +0.5, LAK −0.2 and −2.4, HLE17 −0.3 and −1.7, and r²SCAN −0.6 and −2.5. All were low for oxides with empty d shells, and TASK averaged −0.7 in oxides and fluorides. VASP gives the levels, and our own scripts find the band edges. Any check in GPAW calls Libxc through a wrapper of our own for LAK and HLE17, and makes some of its PAW files afresh.", "caveats": ["HLE17's authors scaled its exchange and correlation empirically, partly to match semiconductors' measured band gaps, and this crystal may have been among those used."]}, "structure": {"cell": {"a": 7.511, "c": 9.263}, "sites": [["Hg", "6c", 0.4967, 0.5033, 0], ["As", "2a", 0, 0, 0.0166], ["S", "2b", "1/3", "2/3", 0.1349], ["S", "6c", 0.1487, 0.8513, 0.3853], ["Cl", "2b", "1/3", "2/3", 0.7115]], "relaxed_in": "r²SCAN", "starting_structure": "a measured one from the Crystallography Open Database"}, "values": {"band_gap_in_HLE17_in_eV": 2.02, "excess_of_the_least_direct_gap_over_the_band_gap_in_HLE17_in_eV": 0.32}, "notes_on_the_results": {"notes": ["Band gap in HLE17, by VASP, on the structure that r²SCAN gave: 2.02 eV, indirect, from K to Γ. The least direct gap is 2.34 eV, at a point near k = (0.06, 0, 0). Here k is in the reciprocal axes of the conventional cell.", "Band gap in r²SCAN itself, by our DFT code in the ground state: 1.75 eV, indirect, from K to a point near k = (0, 0, 0.2)."]}, "run_times": {"this_calculation": ["VASP, HLE17 ground state and band-edge search (18 atoms, 3×3×3 k-mesh): 9.2 min on 16 vCPUs (AMD EPYC)."]}}